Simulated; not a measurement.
{"series": "The ions of RhX3, in the gas", "what_changes": "the ligand X", "about": "These values are gathered from the members' own records, and the series may have further members that aren't given here. A pair of members is compared in the methods that have both. The methods disagree on it if two put it in opposite orders, each by more than any stated margin, and it's otherwise too close to tell if one is within that margin. Signs are counted likewise. A percentage is null where the mean size is within the margin. Agreement between methods doesn't show that they're right.", "quantities": [{"quantity": "the vertical ionisation energy, in eV", "methods_and_checks": ["Single points in PySCF, in a triple-zeta basis with diffuse functions (quadruple zeta for CCSD(T)), on ωB97X-D3(BJ) structures, with a shared spin–orbit shift and, unless the value is vertical, zero-point energy. A member may never have been made. The check that follows covers only the members that are marked as within it. On 24 measured vertical ionisation energies of transition metals' compounds (d⁰ and d¹⁰ halides and oxides, metallocenes and two carbonyls), ωB97M-V is off by a mean of 0.22 eV (2.3%), which passes the limit of 5% that was set beforehand, as do its trends."], "members": [{"member": "Rh(allyl)3 (X = allyl, allyl)", "note": "In the reference determinant of B2GP-PLYP-D3(BJ), Rh(allyl)3⁺ at the neutral's structure is a mixture of spins (⟨S²⟩ is 1.02, against 0.75 for a pure doublet), which makes B2GP-PLYP-D3(BJ) less sure.", "ωB97M-V": 7.69, "PBE0-D3(BJ)": 7.56, "r²SCAN-D4": 7.51, "B2GP-PLYP-D3(BJ)": 7.92}, {"member": "RhH3 (X = H)", "ωB97M-V": 9.34, "PBE0-D3(BJ)": 9.34, "r²SCAN-D4": 9.39, "B2GP-PLYP-D3(BJ)": 9.44, "CCSD(T)": 9.44}, {"member": "RhMe3 (X = Me)", "ωB97M-V": 8.01, "PBE0-D3(BJ)": 7.89, "r²SCAN-D4": 7.84, "B2GP-PLYP-D3(BJ)": 8.03, "CCSD(T)": 8.05}, {"member": "RhF3 (X = F)", "ωB97M-V": 11.79, "PBE0-D3(BJ)": 11.54, "r²SCAN-D4": 11.15, "B2GP-PLYP-D3(BJ)": 11.57, "CCSD(T)": 11.64}, {"member": "RhCl3 (X = Cl)", "note": "The methods disagree on the spin of RhCl3: the triplet is lower in PBE0-D3(BJ) and r²SCAN-D4, by up to 0.24 eV. The relaxed RhCl3 is taken as the singlet in every method. The methods disagree on the spin of RhCl3: the quintet is lower in r²SCAN-D4, by up to 0.02 eV. The relaxed RhCl3 is taken as the singlet in every method. Its own record has more doubts.", "ωB97M-V": 10.26, "PBE0-D3(BJ)": 9.96, "r²SCAN-D4": 9.66, "B2GP-PLYP-D3(BJ)": 10.32, "CCSD(T)": 10.03}, {"member": "RhBr3 (X = Br)", "note": "The methods disagree on the spin of RhBr3: the triplet is lower in PBE0-D3(BJ) and r²SCAN-D4, by up to 0.19 eV. The relaxed RhBr3 is taken as the singlet in every method. The methods disagree on the spin of RhBr3: the quintet is lower in r²SCAN-D4, by up to 0.06 eV. The relaxed RhBr3 is taken as the singlet in every method. Its own record has more doubts.", "ωB97M-V": 9.64, "PBE0-D3(BJ)": 9.31, "r²SCAN-D4": 9.05, "B2GP-PLYP-D3(BJ)": 9.91, "CCSD(T)": 9.39}, {"member": "RhI3 (X = I)", "note": "The methods disagree on the spin of RhI3: the triplet is lower in r²SCAN-D4, by up to 0.04 eV. The relaxed RhI3 is taken as the singlet in every method. In the reference determinant of B2GP-PLYP-D3(BJ), RhI3⁺ at the neutral's structure is a mixture of spins (⟨S²⟩ is 1.31, against 0.75 for a pure doublet), which makes B2GP-PLYP-D3(BJ) less sure. Its own record has more doubts.", "ωB97M-V": 8.81, "PBE0-D3(BJ)": 8.5, "r²SCAN-D4": 8.29, "B2GP-PLYP-D3(BJ)": 9.15, "CCSD(T)": 8.54}, {"member": "Rh(NH2)3 (X = NH2, amido)", "ωB97M-V": 7.93, "PBE0-D3(BJ)": 7.73, "r²SCAN-D4": 7.57, "B2GP-PLYP-D3(BJ)": 7.78, "CCSD(T)": 7.9}, {"member": "Rh(NMe2)3 (X = NMe2, dimethylamido)", "ωB97M-V": 6.88, "PBE0-D3(BJ)": 6.59, "r²SCAN-D4": 6.42, "B2GP-PLYP-D3(BJ)": 6.59}, {"member": "Rh(OH)3 (X = OH, hydroxo)", "ωB97M-V": 9.43, "PBE0-D3(BJ)": 9.22, "r²SCAN-D4": 8.95, "B2GP-PLYP-D3(BJ)": 9.19, "CCSD(T)": 9.33}, {"member": "Rh(OMe)3 (X = OMe, methoxo)", "ωB97M-V": 8.66, "PBE0-D3(BJ)": 8.33, "r²SCAN-D4": 8.03, "B2GP-PLYP-D3(BJ)": 8.34, "CCSD(T)": 8.51}, {"member": "Rh(O2CH)3 (X = O2CH, formato)", "note": "ωB97M-V lies 0.40 eV outside the other functionals' range for this value, so the main value is unsure. In smaller compounds of transition metals where it did so, CCSD(T) usually lay towards the others.", "ωB97M-V": 9.93, "PBE0-D3(BJ)": 9.54, "r²SCAN-D4": 9.16, "B2GP-PLYP-D3(BJ)": 9.53}, {"member": "Rh(OAc)3 (X = OAc, acetato)", "note": "ωB97M-V lies 0.41 eV outside the other functionals' range for this value, so the main value is unsure. In smaller compounds of transition metals where it did so, CCSD(T) usually lay towards the others.", "ωB97M-V": 9.16, "PBE0-D3(BJ)": 8.73, "r²SCAN-D4": 8.33, "B2GP-PLYP-D3(BJ)": 8.75}, {"member": "Rh(acac)3 (X = acac, acetylacetonato)", "ωB97M-V": 7.8, "PBE0-D3(BJ)": 7.32, "r²SCAN-D4": 6.94, "B2GP-PLYP-D3(BJ)": 7.91}], "agreement": {"margin": 0.05, "all methods": {"on_each_member's_sign": {"agree": 14, "disagree": 0}, "on_each_pair's_order": {"agree": 81, "disagree": 8, "too_close_to_tell": 2}}, "PBE0-D3(BJ) against ωB97M-V": {"on_each_member's_sign": {"agree": 14, "disagree": 0}, "on_each_pair's_order": {"agree": 88, "disagree": 2, "too_close_to_tell": 1}, "mean_difference": -0.269, "mean_absolute_difference_as_percent_of_the_mean_size": 3.0, "mean_absolute_difference_in_changes_between_members_as_percent_of_their_mean_size": 10.3}, "r²SCAN-D4 against ωB97M-V": {"on_each_member's_sign": {"agree": 14, "disagree": 0}, "on_each_pair's_order": {"agree": 86, "disagree": 4, "too_close_to_tell": 1}, "mean_difference": -0.503, "mean_absolute_difference_as_percent_of_the_mean_size": 5.7, "mean_absolute_difference_in_changes_between_members_as_percent_of_their_mean_size": 20.8}, "B2GP-PLYP-D3(BJ) against ωB97M-V": {"on_each_member's_sign": {"agree": 14, "disagree": 0}, "on_each_pair's_order": {"agree": 84, "disagree": 5, "too_close_to_tell": 2}, "mean_difference": -0.0643, "mean_absolute_difference_as_percent_of_the_mean_size": 2.5, "mean_absolute_difference_in_changes_between_members_as_percent_of_their_mean_size": 20.8}, "CCSD(T) against ωB97M-V": {"on_each_member's_sign": {"agree": 9, "disagree": 0}, "on_each_pair's_order": {"agree": 33, "disagree": 1, "too_close_to_tell": 2}, "mean_difference": -0.116, "mean_absolute_difference_as_percent_of_the_mean_size": 1.6, "mean_absolute_difference_in_changes_between_members_as_percent_of_their_mean_size": 11.3}}}, {"quantity": "the adiabatic ionisation energy, in eV", "methods_and_checks": ["Single points in PySCF, in a triple-zeta basis with diffuse functions (quadruple zeta for CCSD(T)), on ωB97X-D3(BJ) structures, with a shared spin–orbit shift and, unless the value is vertical, zero-point energy. A member may never have been made. Each ion has the lowest form that any start reached. Other isomers weren't searched for, and may lie lower. The check that follows covers only the members that are marked as within it. On 23 measured adiabatic ionisation energies of transition metals' compounds (small oxides, carbonyls, Cp compounds and three monofluorides), ωB97M-V is off by a mean of 0.22 eV (2.9%), which passes the limit of 5% that was set beforehand, as do its trends."], "members": [{"member": "Rh(allyl)3 (X = allyl, allyl)", "ωB97M-V": 7.0, "PBE0-D3(BJ)": 6.92, "r²SCAN-D4": 6.84, "B2GP-PLYP-D3(BJ)": 6.99}, {"member": "RhH3 (X = H)", "note": "RhH3⁺ has 1 new H–H contact at a bonding distance (0.85 Å). So this value isn't comparable with an intact ion's.", "ωB97M-V": 8.38, "PBE0-D3(BJ)": 8.48, "r²SCAN-D4": 8.72, "B2GP-PLYP-D3(BJ)": 8.6, "CCSD(T)": 8.6}, {"member": "RhMe3 (X = Me)", "ωB97M-V": 7.9, "PBE0-D3(BJ)": 7.73, "r²SCAN-D4": 7.63, "B2GP-PLYP-D3(BJ)": 7.86, "CCSD(T)": 7.89}, {"member": "RhF3 (X = F)", "note": "The methods disagree on the spin of RhF3⁺: the quartet is lower in PBE0-D3(BJ) and r²SCAN-D4, by up to 0.16 eV. The relaxed RhF3⁺ is taken as the doublet in every method. In r²SCAN-D4 the adiabatic ionisation energy is above the vertical one, by up to 0.13 eV in electronic energy, which a method's own lowest structures and states couldn't give. These are single points on ωB97X-D3(BJ)'s, so at least one of the two values is poor there.", "ωB97M-V": 11.64, "PBE0-D3(BJ)": 11.52, "r²SCAN-D4": 11.28, "B2GP-PLYP-D3(BJ)": 11.42, "CCSD(T)": 11.55}, {"member": "RhCl3 (X = Cl)", "note": "The methods disagree on the spin of RhCl3: the triplet is lower in PBE0-D3(BJ) and r²SCAN-D4, by up to 0.24 eV. The relaxed RhCl3 is taken as the singlet in every method. The methods disagree on the spin of RhCl3: the quintet is lower in r²SCAN-D4, by up to 0.02 eV. The relaxed RhCl3 is taken as the singlet in every method. Its own record has more doubts.", "ωB97M-V": 10.31, "PBE0-D3(BJ)": 9.81, "r²SCAN-D4": 9.42, "B2GP-PLYP-D3(BJ)": 9.77, "CCSD(T)": 10.01}, {"member": "RhBr3 (X = Br)", "note": "The methods disagree on the spin of RhBr3: the triplet is lower in PBE0-D3(BJ) and r²SCAN-D4, by up to 0.19 eV. The relaxed RhBr3 is taken as the singlet in every method. The methods disagree on the spin of RhBr3: the quintet is lower in r²SCAN-D4, by up to 0.06 eV. The relaxed RhBr3 is taken as the singlet in every method. Its own record has more doubts.", "ωB97M-V": 9.73, "PBE0-D3(BJ)": 9.19, "r²SCAN-D4": 8.83, "B2GP-PLYP-D3(BJ)": 9.17, "CCSD(T)": 9.41}, {"member": "RhI3 (X = I)", "note": "RhI3⁺ has 2 new I–I contacts at a bonding distance (2.84 Å). So this value isn't comparable with an intact ion's. The methods disagree on the spin of RhI3: the triplet is lower in r²SCAN-D4, by up to 0.04 eV. The relaxed RhI3 is taken as the singlet in every method. In r²SCAN-D4 the adiabatic ionisation energy is above the vertical one, by up to 0.38 eV in electronic energy, which a method's own lowest structures and states couldn't give. These are single points on ωB97X-D3(BJ)'s, so at least one of the two values is poor there. Its own record has more doubts.", "ωB97M-V": 8.76, "PBE0-D3(BJ)": 8.62, "r²SCAN-D4": 8.85, "B2GP-PLYP-D3(BJ)": 9.07, "CCSD(T)": 8.8}, {"member": "Rh(NH2)3 (X = NH2, amido)", "ωB97M-V": 7.95, "PBE0-D3(BJ)": 7.75, "r²SCAN-D4": 7.6, "B2GP-PLYP-D3(BJ)": 7.81, "CCSD(T)": 7.93}, {"member": "Rh(NMe2)3 (X = NMe2, dimethylamido)", "note": "Rh(NMe2)3⁺ keeps 1 imaginary mode, of up to 89i cm⁻¹, which pushing the atoms that way didn't remove.", "ωB97M-V": 6.84, "PBE0-D3(BJ)": 6.57, "r²SCAN-D4": 6.42, "B2GP-PLYP-D3(BJ)": 6.58}, {"member": "Rh(OH)3 (X = OH, hydroxo)", "ωB97M-V": 9.21, "PBE0-D3(BJ)": 9.0, "r²SCAN-D4": 8.77, "B2GP-PLYP-D3(BJ)": 9.01, "CCSD(T)": 9.17}, {"member": "Rh(OMe)3 (X = OMe, methoxo)", "ωB97M-V": 8.19, "PBE0-D3(BJ)": 7.9, "r²SCAN-D4": 7.6, "B2GP-PLYP-D3(BJ)": 7.8, "CCSD(T)": 8.06}, {"member": "Rh(O2CH)3 (X = O2CH, formato)", "note": "ωB97M-V lies 0.34 eV outside the other functionals' range for this value, so the main value is unsure. In smaller compounds of transition metals where it did so, CCSD(T) usually lay towards the others.", "ωB97M-V": 9.76, "PBE0-D3(BJ)": 9.4, "r²SCAN-D4": 9.08, "B2GP-PLYP-D3(BJ)": 9.43}, {"member": "Rh(OAc)3 (X = OAc, acetato)", "note": "ωB97M-V lies 0.34 eV outside the other functionals' range for this value, so the main value is unsure. In smaller compounds of transition metals where it did so, CCSD(T) usually lay towards the others.", "ωB97M-V": 8.96, "PBE0-D3(BJ)": 8.55, "r²SCAN-D4": 8.22, "B2GP-PLYP-D3(BJ)": 8.61}, {"member": "Rh(acac)3 (X = acac, acetylacetonato)", "ωB97M-V": 7.52, "PBE0-D3(BJ)": 7.27, "r²SCAN-D4": 6.97, "B2GP-PLYP-D3(BJ)": 7.57}], "agreement": {"margin": 0.05, "all methods": {"on_each_member's_sign": {"agree": 14, "disagree": 0}, "on_each_pair's_order": {"agree": 82, "disagree": 4, "too_close_to_tell": 5}}, "PBE0-D3(BJ) against ωB97M-V": {"on_each_member's_sign": {"agree": 14, "disagree": 0}, "on_each_pair's_order": {"agree": 88, "disagree": 1, "too_close_to_tell": 2}, "mean_difference": -0.246, "mean_absolute_difference_as_percent_of_the_mean_size": 3.0, "mean_absolute_difference_in_changes_between_members_as_percent_of_their_mean_size": 12.7}, "r²SCAN-D4 against ωB97M-V": {"on_each_member's_sign": {"agree": 14, "disagree": 0}, "on_each_pair's_order": {"agree": 82, "disagree": 3, "too_close_to_tell": 6}, "mean_difference": -0.423, "mean_absolute_difference_as_percent_of_the_mean_size": 5.6, "mean_absolute_difference_in_changes_between_members_as_percent_of_their_mean_size": 26.1}, "B2GP-PLYP-D3(BJ) against ωB97M-V": {"on_each_member's_sign": {"agree": 14, "disagree": 0}, "on_each_pair's_order": {"agree": 84, "disagree": 3, "too_close_to_tell": 4}, "mean_difference": -0.176, "mean_absolute_difference_as_percent_of_the_mean_size": 3.0, "mean_absolute_difference_in_changes_between_members_as_percent_of_their_mean_size": 19.8}, "CCSD(T) against ωB97M-V": {"on_each_member's_sign": {"agree": 9, "disagree": 0}, "on_each_pair's_order": {"agree": 35, "disagree": 0, "too_close_to_tell": 1}, "mean_difference": -0.0722, "mean_absolute_difference_as_percent_of_the_mean_size": 1.4, "mean_absolute_difference_in_changes_between_members_as_percent_of_their_mean_size": 13.4}}}, {"quantity": "the adiabatic electron affinity, in eV", "methods_and_checks": ["Single points in PySCF, in a triple-zeta basis with diffuse functions (quadruple zeta for CCSD(T)), on ωB97X-D3(BJ) structures, with a shared spin–orbit shift and, unless the value is vertical, zero-point energy. A member may never have been made. Each ion has the lowest form that any start reached. Other isomers weren't searched for, and may lie lower. The check that follows covers only the members that are marked as within it. On 36 measured adiabatic electron affinities of transition metals' compounds (mostly oxides and carbonyls, with only two halides), ωB97M-V is off by a mean of 0.20 eV (9.8%), which passes the limit of 12% that was set beforehand, as do its trends."], "members": [{"member": "Rh(allyl)3 (X = allyl, allyl)", "note": "Rh(allyl)3⁻ has 1 stretched or broken Rh–C bond (3.55 Å). So this value isn't comparable with an intact ion's.", "ωB97M-V": 0.09, "PBE0-D3(BJ)": 0.11, "r²SCAN-D4": 0.19, "B2GP-PLYP-D3(BJ)": -0.25}, {"member": "RhH3 (X = H)", "ωB97M-V": 0.56, "PBE0-D3(BJ)": 0.5, "r²SCAN-D4": 0.45, "B2GP-PLYP-D3(BJ)": 0.32, "CCSD(T)": 0.4}, {"member": "RhMe3 (X = Me)", "ωB97M-V": 0.48, "PBE0-D3(BJ)": 0.35, "r²SCAN-D4": 0.33, "B2GP-PLYP-D3(BJ)": 0.22, "CCSD(T)": 0.42}, {"member": "RhF3 (X = F)", "note": "The methods disagree on the spin of RhF3⁻: the quartet is lower in B2GP-PLYP-D3(BJ), by up to 0.04 eV. The relaxed RhF3⁻ is taken as the doublet in every method.", "ωB97M-V": 3.72, "PBE0-D3(BJ)": 3.38, "r²SCAN-D4": 3.14, "B2GP-PLYP-D3(BJ)": 3.53, "CCSD(T)": 3.59}, {"member": "RhCl3 (X = Cl)", "note": "The methods disagree on the spin of RhCl3: the triplet is lower in PBE0-D3(BJ) and r²SCAN-D4, by up to 0.24 eV. The relaxed RhCl3 is taken as the singlet in every method. The methods disagree on the spin of RhCl3: the quintet is lower in r²SCAN-D4, by up to 0.02 eV. The relaxed RhCl3 is taken as the singlet in every method. Its own record has more doubts.", "ωB97M-V": 4.24, "PBE0-D3(BJ)": 4.12, "r²SCAN-D4": 3.94, "B2GP-PLYP-D3(BJ)": 3.95, "CCSD(T)": 4.14}, {"member": "RhBr3 (X = Br)", "note": "The methods disagree on the spin of RhBr3: the triplet is lower in PBE0-D3(BJ) and r²SCAN-D4, by up to 0.19 eV. The relaxed RhBr3 is taken as the singlet in every method. The methods disagree on the spin of RhBr3: the quintet is lower in r²SCAN-D4, by up to 0.06 eV. The relaxed RhBr3 is taken as the singlet in every method. Its own record has more doubts.", "ωB97M-V": 4.2, "PBE0-D3(BJ)": 4.08, "r²SCAN-D4": 3.93, "B2GP-PLYP-D3(BJ)": 3.73, "CCSD(T)": 4.04}, {"member": "RhI3 (X = I)", "note": "The methods disagree on the spin of RhI3: the triplet is lower in r²SCAN-D4, by up to 0.04 eV. The relaxed RhI3 is taken as the singlet in every method. The methods disagree on the spin of RhI3⁻: the doublet is lower in B2GP-PLYP-D3(BJ), by up to 0.02 eV. The relaxed RhI3⁻ is taken as the quartet in every method.", "ωB97M-V": 3.93, "PBE0-D3(BJ)": 3.82, "r²SCAN-D4": 3.73, "B2GP-PLYP-D3(BJ)": 3.2, "CCSD(T)": 3.65}, {"member": "Rh(NH2)3 (X = NH2, amido)", "ωB97M-V": 0.72, "PBE0-D3(BJ)": 0.53, "r²SCAN-D4": 0.47, "B2GP-PLYP-D3(BJ)": 0.46, "CCSD(T)": 0.63}, {"member": "Rh(NMe2)3 (X = NMe2, dimethylamido)", "ωB97M-V": 0.73, "PBE0-D3(BJ)": 0.5, "r²SCAN-D4": 0.41, "B2GP-PLYP-D3(BJ)": 0.22}, {"member": "Rh(OH)3 (X = OH, hydroxo)", "ωB97M-V": 2.24, "PBE0-D3(BJ)": 1.97, "r²SCAN-D4": 1.8, "B2GP-PLYP-D3(BJ)": 1.9, "CCSD(T)": 2.02}, {"member": "Rh(OMe)3 (X = OMe, methoxo)", "ωB97M-V": 2.08, "PBE0-D3(BJ)": 1.8, "r²SCAN-D4": 1.6, "B2GP-PLYP-D3(BJ)": 1.65, "CCSD(T)": 1.8}, {"member": "Rh(O2CH)3 (X = O2CH, formato)", "ωB97M-V": 2.57, "PBE0-D3(BJ)": 2.44, "r²SCAN-D4": 2.2, "B2GP-PLYP-D3(BJ)": 2.48}, {"member": "Rh(OAc)3 (X = OAc, acetato)", "ωB97M-V": 2.04, "PBE0-D3(BJ)": 1.88, "r²SCAN-D4": 1.65, "B2GP-PLYP-D3(BJ)": 1.93}, {"member": "Rh(acac)3 (X = acac, acetylacetonato)", "ωB97M-V": 0.76, "PBE0-D3(BJ)": 0.59, "r²SCAN-D4": 0.43, "B2GP-PLYP-D3(BJ)": 0.56}], "agreement": {"margin": 0.05, "all methods": {"on_each_member's_sign": {"agree": 13, "disagree": 1}, "on_each_pair's_order": {"agree": 79, "disagree": 2, "too_close_to_tell": 10}}, "PBE0-D3(BJ) against ωB97M-V": {"on_each_member's_sign": {"agree": 14, "disagree": 0}, "on_each_pair's_order": {"agree": 84, "disagree": 0, "too_close_to_tell": 7}, "mean_difference": -0.164, "mean_absolute_difference_as_percent_of_the_mean_size": 8.2, "mean_absolute_difference_in_changes_between_members_as_percent_of_their_mean_size": 6.1}, "r²SCAN-D4 against ωB97M-V": {"on_each_member's_sign": {"agree": 14, "disagree": 0}, "on_each_pair's_order": {"agree": 83, "disagree": 0, "too_close_to_tell": 8}, "mean_difference": -0.292, "mean_absolute_difference_as_percent_of_the_mean_size": 15.1, "mean_absolute_difference_in_changes_between_members_as_percent_of_their_mean_size": 11.0}, "B2GP-PLYP-D3(BJ) against ωB97M-V": {"on_each_member's_sign": {"agree": 13, "disagree": 1}, "on_each_pair's_order": {"agree": 82, "disagree": 2, "too_close_to_tell": 7}, "mean_difference": -0.319, "mean_absolute_difference_as_percent_of_the_mean_size": 15.7, "mean_absolute_difference_in_changes_between_members_as_percent_of_their_mean_size": 11.0}, "CCSD(T) against ωB97M-V": {"on_each_member's_sign": {"agree": 9, "disagree": 0}, "on_each_pair's_order": {"agree": 34, "disagree": 0, "too_close_to_tell": 2}, "mean_difference": -0.164, "mean_absolute_difference_as_percent_of_the_mean_size": 6.7, "mean_absolute_difference_in_changes_between_members_as_percent_of_their_mean_size": 5.1}}}, {"quantity": "the peak of the total cross section for ionisation by electrons, in Å²", "methods_and_checks": ["The binary-encounter-Bethe (BEB) model, on PySCF's Hartree–Fock orbitals with its threshold moved to DFT's ionisation energy, or on G₀W₀'s levels from ωB97X-D3(BJ). Both have core potentials beyond Ne. On 1 measured peak cross section of a transition metal's compound, BEB on Hartree–Fock's levels is off by 0.30 Å² (2.0%), but that is too few to judge."], "members": [{"member": "Rh(allyl)3 (X = allyl, allyl)", "BEB on Hartree–Fock's levels": 27.6, "BEB on G₀W₀'s levels": 33.0}, {"member": "RhH3 (X = H)", "BEB on Hartree–Fock's levels": 7.76, "BEB on G₀W₀'s levels": 8.48}, {"member": "RhMe3 (X = Me)", "BEB on Hartree–Fock's levels": 15.6, "BEB on G₀W₀'s levels": 18.1}, {"member": "RhF3 (X = F)", "BEB on Hartree–Fock's levels": 6.72, "BEB on G₀W₀'s levels": 8.65}, {"member": "RhCl3 (X = Cl)", "note": "The methods disagree on the spin of RhCl3: the triplet is lower in PBE0-D3(BJ) and r²SCAN-D4, by up to 0.24 eV. The relaxed RhCl3 is taken as the singlet in every method. The methods disagree on the spin of RhCl3: the quintet is lower in r²SCAN-D4, by up to 0.02 eV. The relaxed RhCl3 is taken as the singlet in every method.", "BEB on Hartree–Fock's levels": 13.8, "BEB on G₀W₀'s levels": 15.8}, {"member": "RhBr3 (X = Br)", "note": "The methods disagree on the spin of RhBr3: the triplet is lower in PBE0-D3(BJ) and r²SCAN-D4, by up to 0.19 eV. The relaxed RhBr3 is taken as the singlet in every method. The methods disagree on the spin of RhBr3: the quintet is lower in r²SCAN-D4, by up to 0.06 eV. The relaxed RhBr3 is taken as the singlet in every method.", "BEB on Hartree–Fock's levels": 16.4, "BEB on G₀W₀'s levels": 18.6}, {"member": "RhI3 (X = I)", "note": "The methods disagree on the spin of RhI3: the triplet is lower in r²SCAN-D4, by up to 0.04 eV. The relaxed RhI3 is taken as the singlet in every method.", "BEB on Hartree–Fock's levels": 20.4, "BEB on G₀W₀'s levels": 22.8}, {"member": "Rh(NH2)3 (X = NH2, amido)", "BEB on Hartree–Fock's levels": 13.4, "BEB on G₀W₀'s levels": 16.4}, {"member": "Rh(NMe2)3 (X = NMe2, dimethylamido)", "BEB on Hartree–Fock's levels": 29.2, "BEB on G₀W₀'s levels": 35.2}, {"member": "Rh(OH)3 (X = OH, hydroxo)", "BEB on Hartree–Fock's levels": 9.86, "BEB on G₀W₀'s levels": 12.3}, {"member": "Rh(OMe)3 (X = OMe, methoxo)", "BEB on Hartree–Fock's levels": 17.2, "BEB on G₀W₀'s levels": 21.1}, {"member": "Rh(O2CH)3 (X = O2CH, formato)", "BEB on Hartree–Fock's levels": 16.8, "BEB on G₀W₀'s levels": 20.8}, {"member": "Rh(OAc)3 (X = OAc, acetato)", "BEB on Hartree–Fock's levels": 24.2, "BEB on G₀W₀'s levels": 29.8}, {"member": "Rh(acac)3 (X = acac, acetylacetonato)", "BEB on Hartree–Fock's levels": 46.4, "BEB on G₀W₀'s levels": 56.3}], "agreement": {"BEB on G₀W₀'s levels against BEB on Hartree–Fock's levels": {"on_each_member's_sign": {"agree": 14, "disagree": 0}, "on_each_pair's_order": {"agree": 89, "disagree": 2}, "mean_difference": 3.71, "mean_absolute_difference_as_percent_of_the_mean_size": 19.6, "mean_absolute_difference_in_changes_between_members_as_percent_of_their_mean_size": 22.6}}}, {"quantity": "the mean static electronic polarisability, in Å³", "methods_and_checks": ["ωB97M-V without its VV10 term, in PySCF, with all electrons in x2c-TZVPPall and diffuse functions. The polarisability is the electronic part alone, from the dipole in small static fields. The check that follows covers only the members that are marked as within it. On 16 measured polarisabilities (of hydrides, halides, three metallocenes and OsO4), ωB97M-V is off by a mean of 0.31 Å³ (3.6%), which passes the limit of 6% that was set beforehand, as do its trends."], "members": [{"member": "Rh(allyl)3 (X = allyl, allyl)", "ωB97M-V": 21.5}, {"member": "RhH3 (X = H)", "ωB97M-V": 5.37}, {"member": "RhMe3 (X = Me)", "ωB97M-V": 12.3}, {"member": "RhF3 (X = F)", "ωB97M-V": 5.33}, {"member": "RhCl3 (X = Cl)", "note": "The methods disagree on the spin of RhCl3: the triplet is lower in PBE0-D3(BJ) and r²SCAN-D4, by up to 0.24 eV. The relaxed RhCl3 is taken as the singlet in every method. The methods disagree on the spin of RhCl3: the quintet is lower in r²SCAN-D4, by up to 0.02 eV. The relaxed RhCl3 is taken as the singlet in every method.", "ωB97M-V": 12.4}, {"member": "RhBr3 (X = Br)", "note": "The methods disagree on the spin of RhBr3: the triplet is lower in PBE0-D3(BJ) and r²SCAN-D4, by up to 0.19 eV. The relaxed RhBr3 is taken as the singlet in every method. The methods disagree on the spin of RhBr3: the quintet is lower in r²SCAN-D4, by up to 0.06 eV. The relaxed RhBr3 is taken as the singlet in every method.", "ωB97M-V": 15.9}, {"member": "RhI3 (X = I)", "note": "The methods disagree on the spin of RhI3: the triplet is lower in r²SCAN-D4, by up to 0.04 eV. The relaxed RhI3 is taken as the singlet in every method.", "ωB97M-V": 21.6}, {"member": "Rh(NH2)3 (X = NH2, amido)", "ωB97M-V": 10.7}, {"member": "Rh(NMe2)3 (X = NMe2, dimethylamido)", "ωB97M-V": 23.9}, {"member": "Rh(OH)3 (X = OH, hydroxo)", "ωB97M-V": 7.78}, {"member": "Rh(OMe)3 (X = OMe, methoxo)", "ωB97M-V": 14.0}, {"member": "Rh(O2CH)3 (X = O2CH, formato)", "ωB97M-V": 12.9}, {"member": "Rh(OAc)3 (X = OAc, acetato)", "ωB97M-V": 19.0}, {"member": "Rh(acac)3 (X = acac, acetylacetonato)", "ωB97M-V": 37.6}]}]}